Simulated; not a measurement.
{"formula": "SrSeO3", "space_group": "P2_1/m", "property": "point defect", "of": {"defect": "interstitial Li"}, "method": {"name": "HSE06 supercell at one k-point, with the atoms held where r²SCAN left them after a search in PBEsol, and corrected for its size", "program": "VASP 6.6.1, with our DFT code for the band gap and the permittivities, and pydefect 0.10.1 for the correction", "known_error": "This sort of defect wasn't checked systematically, but donors' levels deeper than 0.1 eV were 0.3 eV from measured ones on average, and anion vacancies' 0.5 eV."}, "notes": ["Charges from +1 to −1 were calculated, in a supercell of 60 atoms whose images lie 10.5 Å apart. There, at one mean-value k-point, away from Γ, VASP relaxed seven defect structures with PBEsol, and then, with r²SCAN, the best at each charge that the defect held. A relaxation stops, often at its first step in the second functional, once it is predicted to gain under 4 meV more in the first or 8 meV in the second, and that gain is counted. One that runs out of steps may have up to 50 meV left. The size correction (after Kumagai and Oba) uses a static permittivity of 7.7 to 18.5 by axis.", "Only its likeliest places were calculated, so a lower one may have been missed. Only the nearest neighbours are listed, so longer bonds may be left out.", "The remaining notes are on the crystal's structure and ground state.", "The gap in r²SCAN is typically 20 to 30% too narrow, by our tests."], "caution": "Some of these results are doubtful; see the notes after them.", "structure": {"cell": {"a": 4.469, "b": 5.476, "c": 6.55, "beta": 107.23}, "sites": [["Sr", "2e", 0.1563, 0.25, 0.2997], ["Se", "2e", 0.4326, 0.25, 0.8422], ["O", "2e", 0.8275, 0.25, 0.8899], ["O", "4f", 0.3222, 0.0103, 0.6708]], "relaxed_in": "r²SCAN", "starting_structure": "a measured one from the Crystallography Open Database"}, "values": {"host_band_gap_eV": 5.15, "stable_charges": null, "transition_levels": null}, "ground_state": {"method": "r²SCAN", "program": "our DFT code", "energy_above_hull_meV_per_atom": 0, "magnetic_order": "none"}, "notes_on_the_results": {"notes": ["VASP then ran HSE06 on four of the defect's structures and on the perfect cell, with the atoms held. Those are the states that were stable in r²SCAN or might become so, and the hybrid hasn't tested any other charge. The valence-band top is the perfect cell's highest level, moved by r²SCAN's step from its k-point to the true top, and the gap of 5.1 eV is HSE06's by our DFT code.", "The study in r²SCAN has these doubts. A charge more negative than 0 would be unusual for this defect, and isn't counted. By this method an electron also traps itself in the perfect crystal, by 0.86 eV, so no more than the rest of its depth binds it to the defect. Whether a charge more negative than 0 is stable isn't known, since that turns on an energy that this method can't give. The hybrid ran only on its structures, so a level beside a charge of −1 isn't settled here either.", "As the Fermi level rises through the gap, the defect's charge seems to go from +1 to −1. (+1/−1) isn't settled, and came out 4.32 eV above the valence-band top and 0.83 eV below the conduction-band bottom. It takes more than one electron at once (negative U), and there the charge 0 lies 0.18 eV higher.", "Counting from the valence-band top, the study from r²SCAN's energies, in the same gap, has (+1/0) at 3.95 eV; (0/−1) unsettled at 4.57 eV. That study's energy at a charge of 0 isn't plain r²SCAN's, whose self-interaction tends to spread a carrier. The trapped electron's energy is taken from its orbital, as calculated in the same structure without that carrier. Not all of that study's levels are settled.", "At a charge of +1, it has 4 O at 1.95 to 2.17 Å. At a charge of −1, it has 3 O at 1.80 to 2.04 Å, and 4 O atoms have moved 0.6 to 0.7 Å off their sites.", "With self-interaction taken out, the study in r²SCAN traps an electron 1.19 eV from the conduction-band bottom, at a charge of 0. Methods can differ by half an eV or more on such a carrier, even on one structure.", "At a charge of −1 the defect has more electrons than its kind usually holds. The extra electrons may be trapped on the host's atoms beside it, and no run shows whether they would be lower if trapped far away.", "HSE06 often makes so wide a gap too narrow, by a few tenths of an eV or, in the widest, by over 2 eV, so levels may lie further from one edge or both than is given, and one just inside the true gap may be missed."]}, "run_times": {"this_property": ["Our DFT code, r²SCAN single point (10 atoms, 60 k-points): 7 s on 4 vCPUs (AMD EPYC).", "Our DFT code, HSE06 single point with band energies (10 atoms, 36 k-points, bands at 2 k-points): 23 s on 16 vCPUs (AMD EPYC).", "Our DFT code, r²SCAN single point with band energies (10 atoms, 144 k-points, bands at 4 k-points): 6 s on 4 vCPUs (AMD EPYC).", "Our DFT code, r²SCAN DFPT Γ-point phonons, permittivity and Born charges with their ground state (10 atoms, 60 k-points, further k-points of its own for the field's response): 18 s on 16 vCPUs (AMD EPYC).", "pydefect, finite-size charge corrections, 14 runs: 2 to 4 s each on 4 vCPUs, summing to 33 s.", "Its runs, timed or not, include those on the perfect crystal, and the semilocal search for the defect's structures."]}}